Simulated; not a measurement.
{"formula": "Na3TlAt4", "space_group": "Cmmm", "property": "refractive index and optical absorption", "method": {"name": "r²SCAN with spin–orbit coupling, by independent particles, with the shift that would give HSE06's gap without the coupling, and without excitons, local fields or phonons", "program": "dft", "known_error": "In our tests it missed 15 measured gaps of compounds of Tl, Pb or Bi by 0.4 eV on average, mostly too low, and eight refractive indices were 4% too high."}, "notes": ["Each transition is smeared by 0.1 eV, which limits how well an onset is placed.", "In our tests on five halides of Tl or Pb, HSE06's gap with the coupling was 0.4 to 1.0 eV narrower than the measured one.", "The remaining notes are on the crystal's structure and ground state.", "Nearly all the compounds of At from which the hull is built are copies of like elements' compounds, so a missing competing phase is likelier than usual.", "Spin–orbit coupling, left out unless a result names it, is strong in At. In our r²SCAN tests it raised four astatides' formation energies by 0.2 eV per At atom, lowered KAtF₄'s by as much, and narrowed the astatides' gaps by up to 0.9 eV.", "The gap in r²SCAN+rVV10 is typically 20 to 30% too narrow, by our tests.", "With spin–orbit coupling a gap in r²SCAN+rVV10 is usually too narrow, so it needn't be nearer the real one than the gap without."], "values": {"refractive_index_at_long_wavelengths": 2.23, "electronic_permittivity": 4.98, "refractive_index_at_589_nm": 2.45, "refractive_index_at_589_nm_by_polarisation": {"along a": 2.47, "along b": 2.43, "along c": 2.44}, "birefringence_at_long_wavelengths": 0.024, "birefringence_at_589_nm": 0.035, "abbe_number": null, "onset_of_direct_absorption_at_1_per_μm_eV": 2.68, "onset_above_band_gap_eV": 0.1, "onset_of_direct_absorption_at_10_per_μm_eV": 2.99, "direct_absorption_at_589_nm_per_μm": 0, "efficiency_of_an_ideal_solar_cell_0.5_μm_thick_by_direct_absorption_percent": 8.4}, "structure": {"cell": {"a": 9.578, "b": 13.475, "c": 4.729}, "sites": [["Na", "2a", 0, 0, 0], ["Na", "4f", 0.25, 0.25, 0.5], ["Tl", "2b", 0.5, 0, 0], ["At", "4h", 0.2338, 0, 0.5], ["At", "4i", 0, 0.2423, 0]], "relaxed_in": "r²SCAN+rVV10", "starting_structure": "a guess, made by putting other elements into another crystal's structure, with its cell estimated from like compounds, by learned potentials and a fit to DFT's volumes"}, "ground_state": {"method": "r²SCAN+rVV10", "program": "dft", "energy_above_hull_meV_per_atom": 16, "magnetic_order": "none"}, "notes_on_the_results": {"notes": ["Every transition is moved up by 0.19 eV, which without the coupling would make the least direct gap 3.32 eV, as in HSE06. The coupling narrows r²SCAN's least direct gap by 0.63 eV, to 2.50 eV, which the shift makes 2.68 eV. It narrows r²SCAN's band gap by 0.56 eV, and the same change turns the 3.15 eV in HSE06 into 2.59 eV.", "Some polarisation reaches 1 per μm at 2.68 eV, and at 2.78 eV all of them do, a spread of 0.10 eV. By axis, it is first reached at 2.68 eV along a, 2.78 eV along b and 2.68 eV along c.", "Up to 10 eV, the mean ε₂, smoothed by 0.1 eV, has peaks of 5.7 at 3.5 eV, 5.7 at 4.5 eV and 5.3 at 6.5 eV.", "The mean index rises by 0.2585 from 656 to 486 nm, for an Abbe number of 5.6, which doesn't count, since the crystal absorbs at or near those wavelengths.", "Sunlight (AM1.5G) offers 5.2 mA/cm² above the band gap of 2.59 eV, of which a film 500 nm thick on a mirror, with no reflection at its front, absorbs 4.0 by direct transitions. With only the radiative loss of a perfect absorber with that gap, a film's efficiency would be 8.4%.", "Without the coupling, by the same functional and shift, absorption would reach 1 per μm at 3.36 eV, which is 0.21 eV above its band gap of 3.15 eV; the spread between polarisations would be 0.42 eV; the index at 589 nm would be 2.26; the Abbe number would be 12.1; a film's efficiency would be 1.8%."]}, "run_times": {"this_property": ["r²SCAN single point, 2 runs (8 atoms): 14 s (32 k-points) and 22 s (120 k-points) on 4 vCPUs (Intel Xeon).", "r²SCAN single point with band energies, 2 runs (8 atoms, 32 k-points): 17 s (bands at 20 k-points) and 34 s (bands at 65 k-points) on 4 vCPUs (Intel Xeon).", "HSE06 single point with band energies (8 atoms, 45 k-points, bands at 6 k-points): 42 s on 16 vCPUs (Intel Xeon).", "r²SCAN+SOC single point with band energies (8 atoms, 32 k-points, with a search for the band edges over many further k-points): 5.3 min on 16 vCPUs (Intel Xeon).", "r²SCAN+SOC single point with independent-particle optics (8 atoms, 105 k-points, 2,835-point k-mesh for the optics, 104 empty bands): 40 min on 32 vCPUs (Intel Xeon).", "r²SCAN single point with independent-particle optics (8 atoms, 105 k-points, 2,835-point k-mesh for the optics, 52 empty bands): 4.8 min on 16 vCPUs (Intel Xeon).", "r²SCAN single point with independent-particle optics (8 atoms, 54 k-points, 52 empty bands, k·p interpolation between the k-points): 13 min on 4 vCPUs (Intel Xeon).", "Together these used 25 vCPU-hours."]}}